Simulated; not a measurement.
{"formula": "Li2PdF6", "space_group": "P4_2/mnm", "property": "Seebeck coefficient against doping and temperature", "of": {"carriers": "electrons"}, "method": {"name": "Boltzmann equation at a constant relaxation time, on r²SCAN's bands with spin–orbit coupling", "program": "The DFT code and BoltzTraP2 26.3.1", "known_error": "In our only tests with gaps over 1 eV in r²SCAN, on three oxides and TiCoSb, whose gaps reach 2.2 eV, it fell short of all 14 measured coefficients, typically by a third. Our checks add no k-points between the lines that a note describes, so a value can occasionally be off by several times what they show, above all where many bands cross near an edge, as in a supercell."}, "notes": ["Each mass is that of one parabolic band with as many electrons and the same conductivity or Seebeck coefficient.", "While one sign of carrier conducts, the coefficient depends on how the relaxation time changes with energy, and not on its length. The second set of values has scattering in proportion to the density of states, which in doped crystals missed measurements by more, nearly always falling short, and sometimes had the wrong sign.", "Doping only moves the Fermi level in the static crystal's bands, which is crude at 10²¹ per cm³. Phonon drag and polarons are left out, and whether the crystal can be so doped or so heated isn't calculated.", "The remaining notes are on the crystal's structure and ground state.", "In our tests on compounds of Rh, Ir, Pd, Pt or Au with oxygen or a halogen, the gap in r²SCAN was typically 30 to 50% narrower than HSE06's, which may itself be too wide."], "caution": "Some of these results are doubtful; see the notes after them.", "structure": {"cell": {"a": 4.614, "c": 9.011}, "sites": [["Li", "4e", 0, 0, 0.3363], ["Pd", "2a", 0, 0, 0], ["F", "4f", 0.2939, 0.2939, 0], ["F", "8j", 0.3064, 0.3064, 0.3397]], "relaxed_in": "r²SCAN", "starting_structure": "a calculated one from the Materials Project"}, "values": {"net_doping_per_cm3": [1e+18, 1e+19, 1e+20, 1e+21], "seebeck_coefficient_microvolt_per_K": {"300 K": [-801, -603, -404, -204], "600 K": [-835, -637, -438, -237], "900 K": [-858, -659, -461, -261]}, "seebeck_coefficient_with_scattering_by_density_of_states_microvolt_per_K": {"300 K": [-824, -626, -428, -229], "600 K": [-850, -652, -453, -251], "900 K": [-865, -667, -468, -268]}, "seebeck_coefficient_by_axis_microvolt_per_K": {"a": {"300 K": [-801, -603, -404, -204], "600 K": [-835, -636, -438, -237], "900 K": [-857, -659, -460, -260]}, "c": {"300 K": [null, null, null, null], "600 K": [null, null, null, null], "900 K": [null, null, null, null]}}, "conductivity_over_relaxation_time_1e18_per_ohm_m_s": {"300 K": [0.011, 0.11, 1.1, 10], "600 K": [0.0086, 0.086, 0.86, 8.3], "900 K": [0.0064, 0.064, 0.64, 6.1]}, "conductivity_over_relaxation_time_by_axis_1e18_per_ohm_m_s": {"a": {"300 K": [0.016, 0.16, 1.6, 15], "600 K": [0.013, 0.13, 1.3, 12], "900 K": [0.0096, 0.096, 0.96, 9.2]}, "c": {"300 K": [null, null, null, null], "600 K": [null, null, null, null], "900 K": [null, null, null, null]}}, "fermi_level_above_the_conduction_band_bottom_eV": {"300 K": [-0.19, -0.13, -0.07, -0.01], "600 K": [-0.42, -0.3, -0.18, -0.06], "900 K": [-0.67, -0.49, -0.31, -0.13]}, "conductivity_mass_in_electron_masses": {"300 K": [2.7, 2.7, 2.7, 2.7], "600 K": [3.3, 3.3, 3.3, 3.4], "900 K": [4.4, 4.4, 4.4, 4.6]}, "seebeck_mass_in_electron_masses": {"300 K": [11, 11, 11, 9.9], "600 K": [7.0, 7.0, 7.0, 6.6], "900 K": [5.6, 5.6, 5.6, 5.3]}, "highest_power_factor_over_relaxation_time_1e10_W_per_m_K2_s": {"300 K": 43, "600 K": 47, "900 K": 42}, "doping_at_that_power_factor_per_cm3": {"300 K": 1e+21, "600 K": 1e+21, "900 K": 1e+21}, "seebeck_coefficient_at_that_power_factor_microvolt_per_K": {"300 K": -204, "600 K": -237, "900 K": -261}, "gap_of_these_bands_eV": 2.48}, "ground_state": {"method": "r²SCAN", "program": "dft", "energy_above_hull_meV_per_atom": 0, "magnetic_order": "none"}, "notes_on_the_results": {"notes": ["The bands have a gap of 2.48 eV, against a gap of 2.49 eV without spin–orbit coupling.", "Within 0.3 eV of their bottom, the conduction bands have minima at M (one valley, shared by 2 bands), at Z (one valley, 0.04 eV higher), at Z (one valley, shared by 2 bands, 0.21 eV higher) and at A (one valley, 0.21 eV higher). Valleys with a barrier of under 15 meV between them count as one. Where two bands cross, the interpolation can make the crossing look like a valley.", "The sums count the calculated bands' states within 1.2 eV of the band edges, with BoltzTraP2's limit on the Fermi function's argument (fd._FD_XMAX) set to 60. For the second set, our script finds the mean squared velocity at each energy in bins of 0.005 meV, on up to eight randomly shifted k-meshes.", "BoltzTraP2 interpolated the bands from 305 k-points that symmetry leaves distinct, and misses further points near the edges by about 2 meV. The crystal's lattice planes lie up to 9.0 Å apart, so each k-point near a band edge was put on a line of 12 across the zone, at right angles to those planes. As a check, the sums were repeated with lines of half as many, and with a Fourier series that is smoother from one line to the next, each time with other random shifts. That changes the given tables of Seebeck coefficients and conductivities by 2% or less, with a coefficient's size taken as at least 86 μV/K and at most 500. Any that it changes by over 5%, or doesn't give, is null, as is an axis's coefficient wherever its conductivity is. So is any mass or power factor that rests on one, or itself changes by over 10%, or whose best doping isn't settled.", "The values without an axis are for grains of all orientations side by side. It can conduct under 5% as well along c as it does at best, so the coefficient there is of little use.", "The highest power factor is sought among the dopings of 10¹⁷ to 10²¹ per cm³ that give the coefficient the carriers' own sign, and leave the Fermi level within 0.5 eV of the gap. At 300, 600 and 900 K it is still rising at one of those limits."]}, "run_times": {"this_property": ["r²SCAN+SOC single point with band energies, 3 runs (18 atoms, 75 k-points): from 12 s (bands at 30 k-points) to 36 s (bands at 121 k-points) on 16 vCPUs (AMD EPYC), summing to 60 s.", "r²SCAN+SOC single point with band energies (18 atoms, 75 k-points, bands at 159 k-points): 54 s on 16 vCPUs (Intel Xeon).", "BoltzTraP2, band interpolation and Boltzmann transport, 3 runs (18 atoms, 12 bands): from 9 s to 13 s (both of those: 305 irreducible k-points) on 4 vCPUs (AMD EPYC), summing to 33 s.", "BoltzTraP2, band interpolation and search for valleys (18 atoms, 12 bands, 152 irreducible k-points): 3 s on 4 vCPUs (AMD EPYC).", "Together these used 33 vCPU-minutes."]}}